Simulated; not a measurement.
{"formula": "Eu2VMoO6", "space_group": "P-1", "property": "altermagnetism and spin splitting", "method": {"name": "r²SCAN+U (U = 1 eV on V and 2.7 eV on Mo)", "program": "dft", "known_error": "Its classing of a given order agreed with a second analysis for all 137 antiferromagnets in our tests, so it is as sure as the calculated order and structure."}, "notes": ["The remaining notes are on the crystal's structure and ground state.", "r²SCAN can make the volume of a compound of divalent Eu 5% too small. It also binds trivalent Eu too weakly, by about 0.6 eV for each Eu atom beyond its usual error, in our test against measurement.", "r²SCAN+U can choose the wrong magnetic order, or give one to a crystal that really has none."], "caution": "The crystal's structure or ground state is in some doubt; see the notes after the results.", "structure": {"cell": {"a": 5.508, "b": 5.527, "c": 5.541, "alpha": 90.7, "beta": 118.69, "gamma": 119.62}, "sites": [["Eu", "2i", 0.4926, 0.7392, 0.2365], ["V", "1a", 0, 0, 0], ["Mo", "1g", 0, 0.5, 0.5], ["O", "2i", -0.0093, 0.2914, 0.1949], ["O", "2i", 0.08, 0.833, 0.3371], ["O", "2i", 0.5144, 0.7094, 0.8042]], "relaxed_in": "r²SCAN+U (U = 1 eV on V and 2.7 eV on Mo)", "starting_structure": "a calculated one from the Open Quantum Materials Database"}, "values": {"is_altermagnet": false, "largest_spin_moment_within_a_sphere_μB": 6.39}, "ground_state": {"method": "r²SCAN+U", "program": "dft", "energy_above_hull_meV_per_atom": 21, "magnetic_order": "antiferromagnetic"}, "notes_on_the_results": {"notes": ["In the calculated order, V and Mo spins are parallel out to 3.89 Å, and opposed in all of the Mo–V pairs at 3.94 Å and in all at 3.97 Å. In the calculated order, Eu spins are parallel out to 3.76 Å, and opposed in all of the Eu–Eu pairs at 3.91 Å and in all at 3.96 Å. The real crystal's pattern can be another.", "It isn't an altermagnet, since a translation takes one spin's atoms to the other's, which makes the two spins' bands the same at every k-point. None of the orders that were searched is one.", "The remaining notes are on the crystal's structure and ground state.", "One compound that might be among its lowest competing phases, Eu₄Mo₄O₁₁ (from the Materials Project, space group Pbam, with 76 atoms in its primitive cell), went uncalculated, so the energy above the hull may be too low.", "Its Eu has a moment of about 6 μB, which marks it as trivalent, or nearly so. The real trivalent ion has no moment in its ground state, since its orbital moment, which is left out here, cancels its spin. r²SCAN+U also puts its one empty majority-spin 4f level at or just above the Fermi level, which closes any real gap or makes it far too narrow.", "r²SCAN puts europium's filled 4f states too high, which often closes a gap. In that functional the crystal's electrons nearly fill whole bands, so the real one may well be a semiconductor."]}}